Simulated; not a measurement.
{"material": "amorphous Si₈₁Li₁₂B₇ oxide", "nominal_atomic_percent": {"B": 2.51, "Li": 4.31, "O": 64.09, "Si": 29.08}, "how_its_cells_were_made": "The learned potential PET-MAD-S 1.6 cooled 6 melts of about 100 atoms (starting temperature 4300 to 4500 K) at 120 K/ps, with its pressure corrected to DFT's, to 45% of their starting temperature, and then to 300 K in a few ps. VASP, in r²SCAN+rVV10 without spin, then relaxed each glass's atoms and volume at 0 K. Springs kept the hot anions from pairing. So fast a quench leaves more disorder than a real glass has, and the composition may really crystallise or unmix.", "cell": "Number 3 of 6. One cell's values scatter about the glass's.", "atoms_in_the_cell": {"B": 2, "Li": 4, "O": 63, "Si": 29}, "structure": {"method": "A learned potential's quench, last relaxed in r²SCAN+rVV10 by our DFT code.", "cubic_cell_side_angstrom": 11.297, "positions_angstrom": {"B": [[1.26, 7.89, 1.97], [1.98, 6.72, 11.16]], "Li": [[1.01, 3.42, 4.43], [6.33, 3.36, 9.42], [4.79, 3.32, 0.71], [3.59, 5.96, 2.05]], "O": [[3.02, 9.73, 4.83], [6.19, 1.94, 3.84], [1.89, 8.62, 7.81], [3.01, 11.18, 2.61], [4.87, 2.77, 10.26], [8.93, 6.06, 7.02], [3.95, 7.03, 8.45], [5.21, 9.78, 2.64], [10.27, 5.15, 9.12], [1.77, 5.44, 10.83], [0.6, 3.62, 1.12], [8.64, 6.48, 4.46], [0.1, 8.37, 1.45], [8.99, 8.22, 2.58], [3.31, 0.66, 9.75], [5.44, 7.37, 1.53], [7.45, 7.68, 11.03], [4.09, 7.56, 3.7], [1.36, 0.49, 4.53], [5.81, 11.1, 9.98], [7.14, 5.5, 1.23], [3.28, 2.65, 8.11], [9.83, 2.99, 7.64], [10.71, 9.95, 3.52], [6.66, 7.32, 8.57], [9.32, 7.56, 9.05], [6.77, 3.01, 1.46], [3.89, 0.99, 4.8], [7.61, 4.07, 10.37], [8.85, 9.06, 5.1], [3.91, 9.46, 9.23], [1.6, 8.17, 3.25], [10.56, 11.06, 5.94], [5.37, 6.15, 10.52], [2.08, 7.06, 1.24], [2.06, 3.47, 5.81], [5.39, 4.99, 8.02], [5.28, 0.91, 1.64], [10.88, 2.23, 5.23], [9.64, 10.27, 1.11], [2.27, 2.87, 10.61], [7.69, 0.67, 8.33], [8.43, 1.65, 5.96], [0.93, 3.66, 8.25], [6.68, 8.06, 3.87], [2.22, 7.29, 5.62], [10.57, 2.86, 10.22], [10.21, 1.49, 1.07], [3.25, 4.27, 1.4], [5.0, 3.29, 5.76], [9.2, 4.12, 5.28], [6.82, 5.12, 5.82], [1.21, 1.3, 7.09], [7.92, 0.72, 2.17], [5.99, 0.89, 6.27], [8.2, 0.48, 10.87], [0.13, 6.75, 7.44], [6.86, 3.02, 7.54], [9.29, 3.91, 1.12], [7.85, 9.61, 9.33], [2.16, 7.73, 10.28], [0.1, 8.68, 5.76], [4.0, 10.27, 0.37]], "Si": [[9.0, 0.44, 0.98], [1.92, 2.84, 7.23], [6.39, 6.65, 0.4], [5.94, 4.14, 6.76], [10.5, 3.01, 0.53], [2.74, 8.19, 4.39], [3.49, 2.29, 9.68], [8.28, 7.98, 4.01], [2.83, 11.24, 4.22], [10.01, 6.4, 8.16], [7.83, 8.02, 9.48], [7.26, 1.5, 7.06], [5.23, 1.79, 5.14], [7.74, 4.1, 0.62], [0.41, 0.91, 5.77], [8.39, 5.45, 5.66], [7.38, 11.11, 9.66], [9.59, 2.77, 6.06], [1.07, 7.81, 6.68], [2.03, 4.03, 0.4], [10.36, 9.71, 5.09], [10.74, 3.64, 8.82], [5.36, 6.37, 8.89], [10.2, 9.21, 2.17], [6.59, 1.65, 2.3], [5.39, 8.21, 2.93], [4.38, 10.88, 1.79], [4.25, 10.74, 10.13], [2.96, 8.2, 8.95]]}}, "density": {"method": "The volume that VASP's r²SCAN+rVV10 gave after the learned potential's quench.", "known_error": "It was 4% from the measured density (root mean square) in 45 oxide glasses and dense films.", "g_per_cm3": 2.16}, "thermal_conductivity": {"method": "Calculated by the harmonic theory of Allen and Feldman, in r²SCAN+rVV10 without spin, by our plane-wave PAW DFT code. That relaxed the cell's atoms again at its volume, to 0.003 eV/Å, and found its force constants by perturbation theory, at 500 eV and Γ. They were interpolated to 4×4×4 wavevectors, with the long-ranged forces of the Born charges. A mode's diffusivity sums its couplings to the others by the heat flux, and we gave that sum's delta function a Gaussian's standard deviation of 1.5 meV, which is four spacings of the lower half of the modes. The modes have Bose–Einstein statistics, and the structure is frozen at every temperature. Anharmonicity, the long free paths of sound waves, any electrons' heat and a film's interfaces are left out.", "known_error": "It usually reads low, and it failed its check on films. For about 55 bulk oxide glasses at room temperature, it gave a median 0.8 of the measured value, and 0.65 to 1.1 for eight in ten. About a quarter of those were measured as diffusivities, which we multiplied by our own heat capacities. For 19 oxide and nitride films the median was 0.8 too, but that range was 0.5 to 1.6, and it predicted the changes between one laboratory's films no better than assuming none. In–Zn and In–Ga–Zn oxides read 0.45 to 0.75, and no oxide of Hf or Zr could be checked. Other temperatures are nearly unchecked, and the cold values can be much lower still, as Si₃N₄'s was at 100 K.", "cautions": ["Some of these results are doubtful; see the notes after them."], "at_300_k_w_per_m_k": 0.928, "along_x_y_and_z_at_300_k_w_per_m_k": [0.91, 1.02, 0.856], "by_temperature_w_per_m_k": {"100 K": 0.475, "150 K": 0.648, "200 K": 0.771, "250 K": 0.86, "300 K": 0.928, "400 K": 1.02, "500 K": 1.08, "600 K": 1.12}, "notes_on_the_results": {"cautions": ["In this cell, some interpolated modes away from Γ are imaginary, and are left out."]}}, "dielectric_response": {"method": "Perturbation theory in r²SCAN+rVV10 by our DFT code, on a shifted 2×2×2 mesh, with the ions' part from the harmonic modes at Γ. One soft mode can dominate that part in a cell.", "known_error": "These weren't themselves checked against measurements. In 356 oxide cells both constants were a median 2% above those of a method in VASP, whose static constant erred by about 25% against measured oxides. That one was 1.6 to 1.8 times too high for five of nine films with much La or Zr, and only 0.4 to 0.6 of the four highest measured constants, those of Nb₂O₅, SrTa₂O₆, LaLuO₃ and a bismuth borate.", "electronic_dielectric_constant": 2.14, "static_dielectric_constant": 4.15, "mean_born_charges_e": {"B": 2.23, "Li": 1.01, "O": -1.6, "Si": 3.18}}, "run_times": ["r²SCAN+rVV10 relaxation, perturbation theory with a field and Allen–Feldman sums in our DFT code (98 atoms): 459 s on 16 vCPUs (AMD EPYC)."]}